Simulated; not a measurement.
{"formula": "CaTi2O5", "space_group": "C2", "property": "electric field gradients and quadrupole couplings", "method": {"name": "r²SCAN", "program": "dft", "known_error": "In our tests on 74 crystals, 83 quadrupole couplings of various elements lay typically 10% from the measured ones, and within 25% four times in five, though small ones can be far off."}, "notes": ["The gradients are for atoms at rest. Vzz is the tensor's principal value of largest size. A coupling is the size of eQVzz/h, for the isotope's tabulated quadrupole moment Q (Stone, IAEA, INDC(NDS)-0833, 2021). A site's number counts its element's sites in the structure's order.", "The remaining notes are on the crystal's structure and ground state.", "The gap in r²SCAN is typically 20 to 30% too narrow, by our tests."], "caution": "Some of these results are doubtful; see the notes after them.", "structure": {"cell": {"a": 16.836, "b": 3.795, "c": 9.074, "beta": 100.66}, "sites": [["Ca", "2a", 0, 0, 0], ["Ca", "4c", 0.1613, 0.9964, 0.5229], ["Ti", "4c", 0.0404, 0.5142, 0.7061], ["Ti", "4c", 0.1551, 0.494, 0.1916], ["Ti", "4c", 0.2075, 0.4923, 0.8706], ["O", "2b", 0, 0.494, 0.5], ["O", "4c", 0.0448, 0.993, 0.7195], ["O", "4c", 0.0447, 0.4928, 0.1776], ["O", "4c", 0.1135, 0.4931, 0.9359], ["O", "4c", 0.1568, 0.4947, 0.6751], ["O", "4c", 0.1696, 0.9937, 0.1654], ["O", "4c", 0.1956, 0.4951, 0.3889], ["O", "4c", 0.2376, 0.993, 0.8936]], "relaxed_in": "r²SCAN", "starting_structure": "a guess, made by putting other elements into another crystal's structure, and relaxing or resizing it with learned potentials"}, "values": {"sites": {"Ca1": {"Vzz_1e21_V_per_m2": 2.81, "asymmetry": 0.46, "isotope": "43Ca", "quadrupole_coupling_size_MHz": 2.77, "highest_NQR_line_MHz": 0.58}, "Ca2": {"Vzz_1e21_V_per_m2": -4.4, "asymmetry": 0.94, "isotope": "43Ca", "quadrupole_coupling_size_MHz": 4.34, "highest_NQR_line_MHz": 0.842}, "Ti1": {"Vzz_1e21_V_per_m2": -6.87, "asymmetry": 0.93, "Vzz_axis": "along b (towards a neighbouring O)", "isotope": "49Ti", "quadrupole_coupling_size_MHz": 41.0, "highest_NQR_line_MHz": 7.96}, "Ti2": {"Vzz_1e21_V_per_m2": 2.93, "asymmetry": 0.32, "Vzz_axis": "at 39° to its shortest bond (to O)", "isotope": "49Ti", "quadrupole_coupling_size_MHz": 17.5, "highest_NQR_line_MHz": 3.72}, "Ti3": {"Vzz_1e21_V_per_m2": -2.61, "asymmetry": 0.2, "Vzz_axis": "at 13° to its shortest bond (to O)", "isotope": "49Ti", "quadrupole_coupling_size_MHz": 15.6, "highest_NQR_line_MHz": 3.33}, "O1": {"Vzz_1e21_V_per_m2": -3.89, "asymmetry": 0.29, "isotope": "17O", "quadrupole_coupling_size_MHz": 2.41, "highest_NQR_line_MHz": 0.711}, "O2": {"Vzz_1e21_V_per_m2": -1.09, "asymmetry": 0.76, "isotope": "17O", "quadrupole_coupling_size_MHz": 0.676, "highest_NQR_line_MHz": 0.186}, "O3": {"Vzz_1e21_V_per_m2": 1.97, "asymmetry": 0.23, "isotope": "17O", "quadrupole_coupling_size_MHz": 1.22, "highest_NQR_line_MHz": 0.363}, "O4": {"Vzz_1e21_V_per_m2": 2.66, "asymmetry": 0.4, "isotope": "17O", "quadrupole_coupling_size_MHz": 1.64, "highest_NQR_line_MHz": 0.479}, "O5": {"Vzz_1e21_V_per_m2": 1.64, "asymmetry": 0.22, "isotope": "17O", "quadrupole_coupling_size_MHz": 1.02, "highest_NQR_line_MHz": 0.302}, "O6": {"Vzz_1e21_V_per_m2": -2.57, "asymmetry": 0.5, "isotope": "17O", "quadrupole_coupling_size_MHz": 1.59, "highest_NQR_line_MHz": 0.457}, "O7": {"Vzz_1e21_V_per_m2": 1.37, "asymmetry": 0.21, "isotope": "17O", "quadrupole_coupling_size_MHz": 0.85, "highest_NQR_line_MHz": 0.253}, "O8": {"Vzz_1e21_V_per_m2": 1.98, "asymmetry": 0.93, "isotope": "17O", "quadrupole_coupling_size_MHz": 1.23, "highest_NQR_line_MHz": 0.328}}}, "ground_state": {"method": "r²SCAN", "program": "dft", "energy_above_hull_meV_per_atom": 44, "magnetic_order": "none"}, "notes_on_the_results": {"notes": ["Where the asymmetry is near 1, Vzz's sign and axis say little.", "The remaining notes are on the crystal's structure and ground state.", "The crystal lies 44 meV per atom above another structure of this formula, one built by analogy with a form of CaGe₂O₅, in space group Pbam."]}, "run_times": {"this_property": ["r²SCAN single point with electric field gradients (24 atoms, 150 k-points): 18 s on 16 vCPUs (AMD EPYC)."]}}